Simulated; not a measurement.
{"formula": "GaRuF6", "space_group": "R-3", "property": "surface energy and band edges", "of": {"face": "(1 1 -2 0)", "termination": "2 F, with F at 0.19 Å beneath it as cut"}, "method": {"name": "r²SCAN on a slab, with HSE06 for the band edges that are marked so", "program": "dft", "known_error": "Magnets with a gap are untested, and on ten faces of other crystals ionisation energies were on average 0.8 eV too low in r²SCAN and 0.4 eV off in HSE06, and up to 1.7 and 1.1 too low."}, "notes": ["The slab was started in the crystal's magnetic order, and no other was tried at the face.", "The moments are sizes, for each element's outermost atoms, however deep those lie. Each is within a sphere whose radius is about 0.4 of its atom's shortest bond, so a change in that bond at the face changes the value by that alone.", "The cut breaks 5.2 Ga–F (1.89 Å) and 5.2 Ru–F (2.00 Å) bonds per nm², for the two new faces together.", "The slab's atoms weren't shaken in DFT, so any distortion that orders the orbitals at the face may have been missed. In our tests with a U on six faces whose ions have a choice of orbitals, shaking lowered two surface energies, by 12 and 23%.", "The slab is bare and stoichiometric. A learned potential (PET-OMat) chose its cut and starting positions, from which r²SCAN relaxed it, with its middle held. A reconstruction may have been missed.", "The remaining notes are on the crystal's structure and ground state.", "r²SCAN can choose the wrong magnetic order, or give one to a crystal that really has none."], "caution": "Some of these results are doubtful; see the notes after them.", "values": {"surface_energy_J_per_m2": 0.68, "ionisation_energy_eV": 7.33, "electron_affinity_eV": 6.44, "ionisation_energy_hse06_eV": 8.63, "electron_affinity_hse06_eV": 5.83, "gap_at_face_eV": 0.88, "tensile_surface_stress_averaged_over_directions_N_per_m": 0.1, "outer_atoms_move_out_from_slab_middle_A": {"F": {"least": 0.04, "greatest": 0.67}}, "moment_within_spheres_of_topmost_atoms_μB": {"Ru": 1.62}, "their_moment_within_spheres_in_the_crystal_μB": {"Ru": 0.66}}, "structure": {"cell": {"a": 4.955, "c": 13.423}, "sites": [["Ga", "3a", 0, 0, 0], ["Ru", "3b", 0, 0, 0.5], ["F", "18f", 0.0107, 0.3638, 0.7474]], "relaxed_in": "r²SCAN", "starting_structure": "a calculated one from the Alexandria database", "slab": {"atoms": 64, "thickness_A": 19.8, "surface_cell": {"a": 5.31, "b": 7.26, "gamma": 84.6}}}, "ground_state": {"method": "r²SCAN", "program": "dft", "energy_above_hull_meV_per_atom": 30, "magnetic_order": "ferromagnetic", "kind_of_order_is_decided_in_this_method": false}, "notes_on_the_results": {"notes": ["Relaxing moves F atoms by up to 1.4 Å, so the values are of a face that has rearranged, and may no longer end as it was cut.", "The remaining notes are on the crystal's structure and ground state.", "The magnetic order is undecided, since the lowest states are too close to rank with confidence.", "Without a U, the gap in r²SCAN of a compound with moments on an open d shell can be several times too narrow.", "The ground state leaves out spin–orbit coupling, which is strong on Ru, and can change or remove the moments, and with them the order and any gap."]}, "run_times": {"this_property": ["The learned potential PET-OMat, first guess at the structure, which DFT may not use (8 atoms): 8 s on 4 vCPUs (AMD EPYC).", "The learned potential PET-OMat, screening and relaxations of candidate slabs, 3 runs (at most 96 atoms): from 86 s (1 face) to 7.7 min (14 faces) on 16 vCPUs (AMD EPYC), summing to 11 min.", "r²SCAN relaxation in a fixed cell, 7 runs (spin-polarised, cell with vacuum): from 53 s (24 atoms, 25 k-points, 6 steps) to 6.9 min (40 atoms, 56 k-points, 7 steps) on 16 vCPUs (Intel Xeon), summing to 21 min.", "r²SCAN single point, 11 runs (spin-polarised): from 22 s (8 atoms, 336 k-points) to 4.6 min (40 atoms, 121 k-points, cell with vacuum) on 16 vCPUs (Intel Xeon), summing to 19 min.", "r²SCAN single point (8 atoms, 312 k-points, spin-polarised): 55 s on 4 vCPUs (Intel Xeon).", "r²SCAN single point with band energies, 3 runs (spin-polarised, cell with vacuum): from 4.3 min (48 atoms, 24 k-points, bands at 29 k-points) to 9.8 min (40 atoms, 121 k-points, bands at 38 k-points) on 16 vCPUs (Intel Xeon), summing to 19 min.", "r²SCAN single point with band energies, 2 runs (8 atoms, bands at 1 k-point, spin-polarised): 9 s (81 k-points) and 18 s (6×6×6 k-mesh) on 4 vCPUs (Intel Xeon).", "HSE06 single point with band energies (8 atoms, 81 k-points, bands at 3 k-points, spin-polarised): 18 s on 16 vCPUs (Intel Xeon).", "HSE06 single point, 3 runs (spin-polarised, cell with vacuum): from 6.0 min (32 atoms, 12 k-points) to 12 min (40 atoms, 12 k-points) on 16 vCPUs (Intel Xeon), summing to 25 min.", "Together these used 25 vCPU-hours.", "These runs were for 3 cuts of its faces together."]}}